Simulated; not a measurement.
{"formula": "In5Bi6", "space_group": "Immm", "property": "orbital make-up of the electronic states", "method": {"name": "r²SCAN+rVV10, with Löwdin's projections of the states", "program": "our DFT code", "known_error": "In our tests on 61 crystals, our DFT code and VASP agreed within 0.05 eV on a centre and 1 point on a share nine times in ten, but another choice of orbitals often changes a share by 10 to 60% of itself, and typically moves a centre by 0.1 eV, or by 0.3 for an early metal's d and 0.7 for a metal's p."}, "notes": ["Our DFT code projects the states on free atoms' orbitals, made orthogonal by Löwdin's method, and our own script averages over energy, so counts and shares are approximate.", "A shell's centre is the mean energy of the middle 80% of its filled states, over all its element's atoms, and its marks are the means around their 10% and 90% points. Its count includes its share of the bonds, so a formally empty shell has one too.", "Energies are from the Fermi level, and states are counted down to −17 eV. A shell may have gaps between its marks, so its centre is a mean and needn't be a level. Weight in a distant band can pull a mark far out, and the centre too.", "Densities of states are of both spins, and are converged to about 5%, except beside narrow peaks and in dips. Those at the Fermi level are averaged over about 0.1 eV, so beside a steep edge they take in its tail.", "The rest of the states lies in shells that aren't named, such as most elements' outer s, or in no orbital, as between the atoms.", "These states are calculated without spin–orbit coupling, which would split Bi 6p and In 5p."], "values": {"filled_shells": {"In 5s": {"electrons_per_atom": 1.4, "centre_eV": -4.67, "lower_mark_eV": -7.7, "upper_mark_eV": -1.1}, "In 5p": {"electrons_per_atom": 1.7, "centre_eV": null, "lower_mark_eV": null, "upper_mark_eV": -0.6}, "Bi 6s": {"electrons_per_atom": 1.8, "centre_eV": -10.73, "lower_mark_eV": -12.5, "upper_mark_eV": -5.4}, "Bi 6p": {"electrons_per_atom": 3.0, "centre_eV": -2.68, "lower_mark_eV": -6.8, "upper_mark_eV": -0.6}}, "states_at_the_fermi_level_per_eV_per_atom": 0.47, "mean_states_per_eV_per_atom_in_ranges_from_the_fermi_level": {"−1.5 to 0 eV": 0.54, "−0.3 to 0 eV": 0.49, "0 to 0.3 eV": 0.46, "0 to 1.5 eV": 0.49}, "shares_at_the_fermi_level_percent": {"Bi 6p": 56, "In 5p": 25, "In 5s": 12, "Bi 6s": 4, "the rest": 3}, "states_at_the_fermi_level_per_eV_per_atom_of_its_element": {"In 5s": 0.13, "In 5p": 0.25, "Bi 6s": 0.036, "Bi 6p": 0.48}}, "structure": {"cell": {"a": 4.288, "b": 9.027, "c": 17.01}, "sites": [["In", "2a", 0, 0, 0], ["In", "4i", 0, 0, 0.2784], ["In", "4j", 0.5, 0, 0.1376], ["Bi", "4h", 0, 0.1697, 0.5], ["Bi", "8l", 0, 0.2812, 0.1421]], "relaxed_in": "r²SCAN+rVV10", "starting_structure": "a calculated one from the Alexandria database"}, "ground_state": {"method": "r²SCAN+rVV10", "program": "our DFT code", "energy_above_hull_meV_per_atom": 97, "magnetic_order": "none"}, "notes_on_the_results": {"notes": ["Part of In 5p lies far down, among the s bands, which pull its lower mark down to −11.1 eV, and can pull its centre too, which comes out at −3.83 eV, so neither is given as a value.", "Within 1.5 eV of the Fermi level the density of states, per eV and atom and averaged over about 0.1 eV, is highest (0.67) at −1.40 eV. Within 1.5 eV of the Fermi level it is lowest (0.43) at +0.05 eV.", "The remaining notes are on the crystal's structure and ground state.", "The crystal's relaxation began in space group C2/m with 11 atoms in the primitive cell, and ended within 0.03 Å of the higher symmetry of space group Immm."]}, "run_times": {"this_property": ["Our DFT code, r²SCAN+rVV10 single point with density of states (11 atoms, 9×9×9 k-mesh, 16×16×16 k-mesh for the density of states): 2.0 min on 16 vCPUs (AMD EPYC)."]}}